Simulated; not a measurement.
{"formula": "Sc5ON4", "space_group": "Immm", "property": "relaxed structure and formation energy", "method": {"name": "r²SCAN", "program": "dft", "known_error": "On compounds other than oxides and halides in our tests, it missed measured formation enthalpies by 0.06 eV per atom and volumes by 1.6% on average. Its competing phases and elements may have used one too. Put on one zero, their energies agreed within 0.13 meV per atom in nine of ten, but about one magnetic run in fifty ended in another state."}, "notes": ["A learned potential took the relaxation's first steps, and DFT finished it. No distortion of lower symmetry was looked for, except any that an order of spins or orbitals brings, so the crystal may be unstable against one.", "The hull is built from a list of measured and predicted phases of these elements, in the same method. Most of those were relaxed by a learned potential and then loosely by DFT, which in a few left the potential's cell as it was.", "In our tests the cohesive energies of 22 transition metals missed by 0.4 eV per atom on average, and a compound carries its elements' errors in proportion.", "The states at the Fermi level are averaged over about 0.1 eV.", "A label such as Sc1 counts that element's sites, in the structure's order.", "The formation energy is relative to hcp Sc (ferromagnetic in r²SCAN, unlike the real metal; the moments lower that metal by about 40 meV per Sc atom), O₂ molecules and N₂ molecules.", "Our list of phases has no other structure of this formula, so none was compared."], "values": {"formation_energy_eV_per_atom": -2.452, "energy_above_hull_meV_per_atom": 4, "cohesive_energy_eV_per_atom": 6.67, "band_gap_eV": 0.0, "states_at_fermi_level_per_eV_per_atom": 0.14, "unenhanced_sommerfeld_coefficient_mJ_per_K2_per_mol_of_atoms": 0.34, "density_g_per_cm3": 4.37, "volume_Å3_per_atom": 11.27, "magnetic_order": "none", "dimensions_of_bonding": 3, "is_polar": false, "nearest_neighbours_Å": {"Sc–N": 2.17, "Sc–O": 2.24}, "neighbours": {"Sc1": "4 N at 2.22 Å and 2 O at 2.24 Å [ScN₄O₂ octahedron]", "Sc2": "6 N (2 at 2.24, 2 at 2.26 and 2 at 2.27 Å) [ScN₆ octahedron]", "Sc3": "4 N (2 at 2.17 and 2 at 2.24 Å) and 2 O at 2.30 Å [ScN₄O₂ octahedron, angles 87 to 94°]", "O": "6 Sc (2 at 2.24 and 4 at 2.30 Å)", "N1": "6 Sc (2 at 2.22, 2 at 2.24 and 2 at 2.26 Å)", "N2": "6 Sc (2 at 2.17, 2 at 2.24 and 2 at 2.27 Å)"}, "shortest_distances_of_other_pairs_Å": {"Sc–Sc": 3.1}, "lowest_mixture_of_other_formulas": [{"formula": "Sc6ON5", "space_group": "C2/m", "share_of_atoms": 0.8, "formation_energy_eV_per_atom": -2.419, "structure_is_from": "Alexandria"}, {"formula": "Sc3ON2", "space_group": "Immm", "share_of_atoms": 0.2, "formation_energy_eV_per_atom": -2.604, "structure_is_from": "Alexandria"}], "energy_above_that_mixture_meV_per_atom": 4}, "structure": {"cell": {"a": 3.17, "b": 4.479, "c": 15.878}, "sites": [["Sc", "2a", 0, 0, 0], ["Sc", "4i", 0, 0, 0.1998], ["Sc", "4i", 0, 0, 0.3954], ["O", "2d", 0.5, 0, 0.5], ["N", "4j", 0.5, 0, 0.098], ["N", "4j", 0.5, 0, 0.3019]], "relaxed_in": "r²SCAN", "before_relaxation": {"source": "a calculated one from the Alexandria database", "space_group": "Immm", "cell": {"a": 3.188, "b": 4.503, "c": 15.954}, "sites": [["Sc", "2a", 0, 0, 0], ["Sc", "4i", 0, 0, 0.1997], ["Sc", "4i", 0, 0, 0.3952], ["O", "2d", 0.5, 0, 0.5], ["N", "4j", 0.5, 0, 0.0982], ["N", "4j", 0.5, 0, 0.3019]]}}, "notes_on_the_results": {"notes": ["Through their 2 O and 4 N, Sc1 and Sc3 each share edges with 12 Sc, and corners with 6 Sc (Sc–O/N–Sc 175 to 180°). Through its 6 N, Sc2 shares edges with 12 Sc, and corners with 6 Sc (Sc–N–Sc 177 to 179°).", "The relaxed crystal is itself among the listed phases, one from Alexandria.", "No lower state came from starting with parallel spins."]}, "run_times": {"relaxation_and_ground_state": ["The learned potential PET-MAD, first guess at the structure, which DFT may not use (10 atoms): 10 s on 4 vCPUs (AMD EPYC).", "r²SCAN single point, 5 runs (10 atoms): from 9 s (336 k-points, light settings) to 24 s (972 k-points) on 4 vCPUs (AMD EPYC), summing to 73 s.", "r²SCAN relaxation, 2 runs (10 atoms): 8 s (336 k-points, 5 steps) and 16 s (972 k-points, 4 steps) on 16 vCPUs (AMD EPYC).", "r²SCAN single point with band energies (10 atoms, 400 k-points, bands at 340 k-points): 11 s on 16 vCPUs (AMD EPYC).", "Together these used 15 vCPU-minutes."]}}